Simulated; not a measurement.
{"formula": "C14S4F8", "space_group": "P2_1/c", "property": "band gap", "method": {"name": "HSE06, without phonons or spin–orbit coupling, but for the values that name the coupling", "program": "dft", "known_error": ""}, "notes": ["Coordinates of k are in the reciprocal axes of the conventional cell."], "structure": {"cell": {"a": 12.343, "b": 3.867, "c": 14.665, "beta": 98.49}, "sites": [["C", "4e", 0.0185, 0.0115, 0.4592], ["C", "4e", 0.1875, 0.507, 0.1296], ["C", "4e", 0.226, 0.0161, 0.5447], ["C", "4e", 0.2526, 0.6633, 0.2035], ["C", "4e", 0.3285, 0.6182, 0.0361], ["C", "4e", 0.3554, 0.7071, 0.6947], ["C", "4e", 0.3935, 0.7285, 0.6105], ["S", "4e", 0.0561, 0.1445, 0.6438], ["S", "4e", 0.1452, 0.198, 0.4473], ["F", "4e", 0.2172, 0.6969, 0.2845], ["F", "4e", 0.3662, 0.6058, 0.9557], ["F", "4e", 0.4157, 0.5546, 0.766], ["F", "4e", 0.4901, 0.5946, 0.6009]], "relaxed_in": "r²SCAN+rVV10", "starting_structure": "a measured one from the Crystallography Open Database"}, "values": {"band_gap_eV": 3.18, "gap_type": "indirect", "valence_top_at": "zone-boundary point k = (0.5, 0.5, 0)", "conduction_bottom_at": "zone-boundary point k = (0.5, 0, 0)", "least_direct_gap_eV": 3.51, "least_direct_gap_at": "zone-boundary point k = (0.5, 0, 0)", "band_gap_with_spin_orbit_eV": 3.18}, "ground_state": {"method": "r²SCAN+rVV10", "program": "dft", "energy_above_hull_meV_per_atom": 339, "band_gap_eV": 2.43, "magnetic_order": "none"}, "notes_on_the_results": {"notes": ["Spin–orbit coupling doesn't change the gap in r²SCAN on this structure, and so is taken not to change HSE06's.", "The remaining notes are on the crystal's structure and ground state.", "Its volume ends 5% smaller than in the measured structure from which it began. The calculation leaves out thermal and zero-point expansion."]}, "run_times": {"this_property": ["HSE06 single point with band energies (52 atoms, 18 k-points, bands at 8 k-points): 50 s on 32 vCPUs (Intel Xeon).", "r²SCAN single point, 2 runs (52 atoms): 8 s (60 k-points) and 12 s (18 k-points) on 16 vCPUs.", "r²SCAN single point with band energies, 2 runs (52 atoms, 18 k-points): 50 s (bands at 57 k-points) and 63 s (bands at 37 k-points) on 16 vCPUs (Intel Xeon).", "r²SCAN+SOC single point with band energies (52 atoms, 18 k-points, with a search for the band edges over many further k-points): 18 s on 16 vCPUs (AMD EPYC).", "Together these used 67 vCPU-minutes.", "Of these, the runs added for a study of the band edges with spin–orbit coupling (methods run: r²SCAN, r²SCAN+SOC) used 40 vCPU-minutes.", "A calculation may also rest on runs that weren't added for it."]}}